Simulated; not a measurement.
{"formula": "HfZr3Zn4", "space_group": "P4/mmm", "property": "Bader charges", "method": {"name": "r²SCAN, with Bader's analysis of the density", "program": "our DFT code", "known_error": "In our tests on over 100 crystals, our DFT code's and VASP's mean charges of an element differed by 0.01 e in the median, and by about 0.3 e at most, in perchlorates, where our DFT code's match a calculation with all the electrons."}, "notes": ["A Bader charge is not an oxidation state: in a salt it's usually smaller, and in an alloy it also counts how the atoms share the space.", "Our own script averages the atoms' charges, and gives any maximum of the density on a bond between two like atoms of a non-metal or metalloid to those atoms.", "Electrons between the atoms, as in an electride, count as an atom's unless the density has a maximum there.", "The values leave out spin–orbit coupling."], "structure": {"cell": {"a": 3.309, "c": 13.267}, "sites": [["Hf", "1a", 0, 0, 0], ["Zr", "1b", 0, 0, 0.5], ["Zr", "2g", 0, 0, 0.2483], ["Zn", "2h", 0.5, 0.5, 0.1207], ["Zn", "2h", 0.5, 0.5, 0.3743]], "relaxed_in": "r²SCAN", "starting_structure": "a calculated one from the Alexandria database"}, "values": {"mean_charges_e": {"Hf": 1.08, "Zr": 1.1, "Zn": -1.09}, "mean_basin_volumes_Å3": {"Hf": 16.7, "Zr": 16.8, "Zn": 19.5}}, "ground_state": {"method": "r²SCAN", "program": "our DFT code", "energy_above_hull_meV_per_atom": 8, "magnetic_order": "none"}, "run_times": {"this_property": ["Our DFT code, r²SCAN single point with Bader charges (8 atoms, 676 k-points): 31 s on 4 vCPUs (AMD EPYC)."]}}